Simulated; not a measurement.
{"what": "Modifying a surface, as before an etch: O replaced by 2 F, on bare amorphous HfO₂", "coverage": "12 exchanges in the cell, which is 10.0 per nm²", "series": "The coverage changes, through 1, 3, 6, 9 and 12 in the cell.", "method": "Plane-wave PAW DFT in our DFT code, with a smooth cutoff centred on 570 eV, a Γ-centred 2×2 mesh, a dipole correction, and Gaussian smearing of 0.02 eV, extrapolated to zero. Slabs and gases were relaxed in r²SCAN+rVV10. RPBE, rev-vdW-DF2 and HSE06 are single points on the r²SCAN+rVV10 structures and lattice, and of those only rev-vdW-DF2 has dispersion. The cell keeps the untreated lattice, so a modified layer can be strained. Energies have no zero-point, thermal or spin–orbit terms, and none is a barrier. Each slab's energy had a search for lower electronic states, spin-polarised ones included (a lighter one in HSE06). Each gas is the lowest of a few shapes, in each functional's own lowest spin, which needn't be the measured ground state.", "starting_surface": "Hf₂₈H₆O₅₉, over 119.5 Å². The slab was cut from a glass that the learned potential PET-MAD-S 1.6 quenched from the melt, and that r²SCAN+rVV10 relaxed to zero stress. Its lower part is held, and carries three split water molecules. That potential placed the water, and annealed the slab, and r²SCAN+rVV10 then chose among several forms. This is one patch of 1.2 nm² of one glass, whose sites differ from each other and from other patches'.", "search": "Basin hopping with short anneals, on the learned potentials PET-MAD-XS and PET-MAD-S (1.6), which have no spin, tried 13,508 structures, with the added atoms on the surface, in its bonds and beneath it. From the lowest, 200 more were tried on another learned potential. The lowest structures at a neighbouring coverage (after a further search) were also tried here, first on a learned potential. The surface's own atoms could move, but none was added or lost beyond the exchange, which fixes only the net composition. A structure didn't count if a molecule had come off, if two like added atoms had bonded, if one lay among the held atoms, or if it stood over 6 Å above the starting top. DFT calculated 20 of them and relaxed 16, with PET-MAD-S choosing the optimiser's steps. The lowest in this cell needn't be the real surface's form, nor one that it can reach.", "known_errors": "This surface's values haven't been checked against measurements. On elemental metals, r²SCAN+rVV10 overbound 14 measured adatoms by a mean 12% of their bonds (0.41 eV), and RPBE erred by 5%. Against nine measured enthalpies of reactions among main-group gases, the bare electronic energies were off by a mean 2% (0.16 eV) in r²SCAN+rVV10, 8% in RPBE, 5% in rev-vdW-DF2 and 2% in HSE06. Against four of tungsten's fluorides, which also lack spin–orbit coupling, r²SCAN+rVV10 overbound by a mean 7% (0.9 eV). Removal energies haven't been checked against measurements, and aren't etch rates. They can jump by several eV between coverages, with how well the hole heals. Of about 1,600 whose remaining atoms another calculation also reached, a fifth were over 10% lower with the rest in its lowest known form. RPBE's removal energies can be far below the others'. In one test each on Si, TiN and HfO₂, relaxing the slabs in RPBE at its own volume raised them by 1, 5 and 19% (up to 0.65 eV), which closed under a fifth of that difference. A second search, twice as hard and from another seed, ended over 0.05 eV a cell above or below the first in 3 of 78 plain overlayers, and in 33 of 76 rebuilt layers. Those 33 differed by a median 3% of the mean reaction energy (0.04 eV), and four by over 10%. On the same structures and one k-point, VASP differed from our DFT code by a mean 0.7% in both 173 reaction energies (0.01 eV) and 100 removal energies (0.03 eV). Lower structures can still have been missed. A rebuilt layer's shift of levels depends on the structure that its search ended in, which all the methods share. In 76 such layers a second search moved it by a mean 22% (0.24 eV) in r²SCAN+rVV10, and by up to 2 eV, with a change of sign. It moved 78 plain overlayers' shifts by a mean 4%, and seven of those by 0.05 to 0.5 eV.", "doubts": ["Some of these results are doubtful; see the notes after them."], "lowest_structure_in_r²SCAN+rVV10": "Back bonds broken in the cell, besides those of the atoms that were exchanged: 1. Added atoms that lie beneath a neighbour: 5. Atoms other than H, N, O, S and halogens that lie over 1.2 Å from the starting places that they best match: 2 Hf (up to 1.7 Å).", "reaction_energies_eV (negative is downhill)": [{"reaction": "O(surface) + 2 HF(g) → 2 F(surface) + H₂O(g)", "mean_from_the_starting_surface": {"r²SCAN+rVV10": -1.81, "RPBE": -1.28, "rev-vdW-DF2": -1.55, "HSE06": -1.55}, "methods_on_its_sign": "they agree", "mean_from_9_to_12_in_the_cell": {"r²SCAN+rVV10": -1.38, "RPBE": -0.87, "rev-vdW-DF2": -1.13, "HSE06": -1.12}}, {"reaction": "O(surface) + F₂(g) → 2 F(surface) + 1/2 O₂(g)", "mean_from_the_starting_surface": {"r²SCAN+rVV10": -4.95, "RPBE": -4.32, "rev-vdW-DF2": -4.55, "HSE06": -4.75}, "methods_on_its_sign": "they agree"}], "taking_off_an_atom": {"about": "The energy to take one atom of the surface into the gas, alone or with ligands from within 5 Å. PET-MAD-S ranked up to 12 unlike atoms that have enough within that reach, mostly with only their own and the nearest others, and DFT relaxed what the easiest of those left behind. That had no further search, so each value is an upper bound on its reaction's energy in this cell. A lone atom was taken from a modified site. Bonds and moves are net changes, since a like atom can drop into the hole. Only these products were tried.", "from_this_surface": [{"leaves_as": "HfF₄(g)", "its_unpaired_electrons_in_r²SCAN+rVV10": 0, "energy_eV": {"r²SCAN+rVV10": 2.7, "RPBE": -0.15, "rev-vdW-DF2": 1.79, "HSE06": 1.37}, "methods_on_the_sign": "they disagree, though the two with dispersion agree", "bonds_cut": {"Hf–F": 6}, "net_bonds_gained_by_the_rest": {"Hf–F": 1}, "its_ligands": "It had 4 of its 4 ligands already.", "atoms_tried": 11, "largest_move_of_the_rest_Å": 0.94}]}, "the_modified_layer": {"about": "All in r²SCAN+rVV10, as means over each group. For the surface's own atoms, two numbers are the values before and after the modification. Bonds are judged by distance. A back bond joins two of the starting surface's atoms, other than H and terminal groups, and counts as broken once it's 25% longer or another atom has gone into it. ICOHP (more negative for a stronger covalent bond, and not a bond energy) and the bond order ICOBI come from our DFT code's own, still provisional projection, and compare only between bonds of the same elements. Bader's charges are left out where their basins are in doubt. Löwdin's depend on the projection, and show only trends.", "added_atoms": [{"atoms": "14 F, bonded to 2 Hf", "height_over_those_Å": 0.56, "Bader_charge_e": -0.75, "Löwdin_charge_e": -0.43, "F–Hf": {"length_Å": 2.113, "range_Å": [2.01, 2.26], "ICOHP_eV": -4.08, "ICOBI": 0.42}}, {"atoms": "5 F, bonded to 2 Hf, with at least one of those over 0.6 Å above it", "height_over_those_Å": -0.36, "Bader_charge_e": -0.78, "Löwdin_charge_e": -0.46, "F–Hf": {"length_Å": 2.152, "range_Å": [2.07, 2.34], "ICOHP_eV": -3.72, "ICOBI": 0.37}}, {"atoms": "5 F, bonded to 1 Hf", "height_over_those_Å": 1.8, "Bader_charge_e": -0.67, "Löwdin_charge_e": -0.39, "F–Hf": {"length_Å": 1.886, "range_Å": [1.85, 1.96], "ICOHP_eV": -7.46, "ICOBI": 0.9}}], "lowest_and_highest_added_atom_over_the_starting_top_Å": [-4.29, 1.56], "mean_distance_to_the_nearest_like_added_atom_Å": {"F": 2.5}, "the_surface's_atoms": [{"atoms": "5 Hf, bonded to 1 F of the added atoms", "rise_Å": 0.0, "Bader_charge_e": [2.7, 2.74], "change_of_Löwdin_charge_e": 0.06, "back_bonds_an_atom": {"before": 6.8, "kept": 5.8, "lost_in_the_exchange": 1.0}, "kept_back_bonds": {"to": "O", "length_Å": [2.16, 2.149], "ICOHP_eV": [-4.35, -4.43], "ICOBI": [0.523, 0.534]}}, {"atoms": "4 Hf, bonded to 2 F of the added atoms", "rise_Å": -0.05, "Bader_charge_e": [2.69, 2.75], "change_of_Löwdin_charge_e": 0.08, "back_bonds_an_atom": {"before": 6.5, "kept": 4.5, "lost_in_the_exchange": 2.0}, "kept_back_bonds": {"to": "O", "length_Å": [2.149, 2.093], "ICOHP_eV": [-4.43, -5.01], "ICOBI": [0.531, 0.605]}}, {"atoms": "2 Hf, bonded to 3 F of the added atoms", "rise_Å": 0.08, "Bader_charge_e": [2.66, 2.8], "change_of_Löwdin_charge_e": 0.11, "back_bonds_an_atom": {"before": 5.0, "kept": 3.5, "lost_in_the_exchange": 1.5}, "kept_back_bonds": {"to": "O", "length_Å": [2.081, 2.084], "ICOHP_eV": [-5.1, -5.09], "ICOBI": [0.643, 0.622]}}, {"atoms": "1 Hf, bonded to 5 F of the added atoms", "rise_Å": 1.0, "Bader_charge_e": [2.65, 2.85], "change_of_Löwdin_charge_e": 0.19, "back_bonds_an_atom": {"before": 6.0, "kept": 3.0, "lost_in_the_exchange": 3.0}, "kept_back_bonds": {"to": "O", "length_Å": [2.112, 2.25], "ICOHP_eV": [-4.81, -3.6], "ICOBI": [0.608, 0.434]}}, {"atoms": "2 Hf, bonded to 6 F of the added atoms", "rise_Å": 0.7, "Bader_charge_e": [2.65, 2.89], "change_of_Löwdin_charge_e": 0.3, "back_bonds_an_atom": {"before": 5.0, "kept": 1.0, "lost_in_the_exchange": 4.0}, "kept_back_bonds": {"to": "O", "length_Å": [2.094, 2.172], "ICOHP_eV": [-4.76, -3.91], "ICOBI": [0.581, 0.443]}}, {"atoms": "1 Hf, bonded to 7 F of the added atoms", "rise_Å": 1.09, "Bader_charge_e": [2.67, 2.89], "change_of_Löwdin_charge_e": 0.37, "back_bonds_an_atom": {"before": 6.0, "kept": 0.0, "broken": 1.0, "lost_in_the_exchange": 5.0}}], "broken_back_bonds_in_the_cell": 1}, "levels_eV": {"about": "The edges are the highest filled and lowest empty levels on the mesh, from the vacuum over the top face. The whole slab's are often states of its untreated back, so the upper half's take only levels with a third or more of their weight above about the starting slab's middle, and can jump by 1 eV or more as a level crosses that share. They are a thin slab's, which may be surface states, and aren't the bulk's ionisation energy or electron affinity.", "edges": {"r²SCAN+rVV10": {"before": {"whole_slab": [-7.07, -2.8], "upper_half": [-7.07, -2.8]}, "after": {"whole_slab": [-9.02, -4.45], "upper_half": [-9.02, -4.45]}}, "HSE06": {"before": {"whole_slab": [-7.76, -2.43], "upper_half": [-7.76, -2.43]}, "after": {"whole_slab": [-9.87, -4.16], "upper_half": [-9.87, -4.16]}}}, "rise_of_the_vacuum_level_over_the_held_atoms'_potential": {"r²SCAN+rVV10": 1.83, "RPBE": 1.77, "rev-vdW-DF2": 1.71, "HSE06": 1.99}}, "other_structures": {"others_that_r²SCAN+rVV10_relaxed_to_within_0.01_to_0.2_eV_a_cell": 5}, "structure": {"about": "Relaxed in r²SCAN+rVV10, in Cartesian Å, and without its 24 deepest atoms.", "cell": [[11.045, 0.0, 0.0], [-0.301, 10.819, 0.0], [0.0, 0.0, 31.0]], "added": ["F 4.93 5.51 14.70", "F 8.04 9.99 14.48", "F 5.29 0.57 14.21", "F 1.13 2.40 13.79", "F 3.06 4.09 13.08", "F 7.41 7.81 13.03", "F 3.20 6.66 13.00", "F 6.86 5.17 12.81", "F 5.39 3.17 12.76", "F 9.77 9.01 12.67", "F 7.45 0.95 12.64", "F 3.38 1.69 12.62", "F 3.14 9.92 12.48", "F 10.46 3.32 12.15", "F 5.84 9.86 12.14", "F 1.01 8.37 11.97", "F 5.46 6.75 11.76", "F 9.26 10.78 11.22", "F 3.63 5.42 10.86", "F 6.27 2.01 10.77", "F 3.20 2.99 10.47", "F 8.97 2.06 10.04", "F 6.71 10.46 9.55", "F 2.08 4.55 8.85"], "others": ["Hf 4.77 5.15 12.89", "Hf 7.84 9.83 12.63", "Hf 5.26 1.02 12.39", "Hf 1.63 2.90 12.05", "O 1.17 4.98 11.64", "O 9.57 6.62 11.55", "Hf 7.53 6.50 11.35", "Hf 2.08 6.72 11.31", "O 1.38 0.98 11.22", "O 8.05 8.60 10.79", "Hf 10.17 8.38 10.72", "O 8.31 4.64 10.72", "Hf 10.37 4.87 10.71", "Hf 2.36 10.18 10.71", "O 4.42 0.35 10.56", "O 2.98 8.15 10.20", "O 0.29 3.08 9.97", "O 0.46 6.89 9.94", "Hf 10.82 1.09 9.94", "O 0.40 9.84 9.81", "O 5.73 4.36 9.64", "Hf 7.38 3.26 9.54", "O 6.87 6.82 9.42", "Hf 4.01 3.99 8.81", "Hf 7.40 8.67 8.77", "O 9.41 8.08 8.74", "O 10.34 5.03 8.68", "Hf 5.15 0.33 8.66", "O 2.82 10.22 8.55", "O 1.07 1.44 8.32", "O 4.21 6.15 8.32", "O 9.99 0.18 8.25", "O 6.85 1.81 8.20", "Hf 3.39 7.98 8.18", "O 5.19 9.05 8.17", "O 4.28 2.08 8.06", "O 7.73 4.50 7.96", "Hf 0.52 3.44 7.92", "Hf -0.15 6.86 7.83", "Hf 0.73 10.25 7.70", "Hf 6.21 5.76 7.69", "O 1.47 8.17 7.66", "O 9.74 2.81 7.22", "O 6.89 7.56 6.97", "O 5.05 4.19 6.95", "O 0.98 5.39 6.87", "O 7.66 9.83 6.84", "Hf 8.80 1.01 6.78", "O 5.56 0.26 6.57", "O 10.53 9.07 6.43", "O 9.40 6.45 6.39", "Hf 5.62 2.35 6.36", "O 1.55 3.06 6.13", "O 3.96 7.95 6.12", "Hf 8.72 4.31 6.11", "Hf 5.62 9.17 6.04", "O 1.72 0.12 5.93"]}, "notes_on_the_results": {"doubts": ["An added atom is bonded to a held one, so the slab is thin for this layer."]}, "run_times": ["r²SCAN+rVV10 relaxation of the starting surface in our DFT code, with other functionals' single points (93 atoms): 1,091 s on 16 vCPUs (AMD EPYC).", "r²SCAN+rVV10 relaxations of a gas in our DFT code, with other functionals' single points, 5 runs (2 to 5 atoms): 143 to 1,851 s each on 8 vCPUs (AMD EPYC).", "relaxations with the treatment undone, on the learned potential PET-MAD-S (1.6): 214 s on 16 vCPUs (Intel Xeon).", "HSE06 single points in our DFT code, from r²SCAN+rVV10's states (93 atoms): 49 s on one H200.", "basin hopping on the learned potentials PET-MAD-XS and PET-MAD-S (1.6), 3 runs (105 atoms): 2,145 to 3,271 s each on 16 vCPUs (AMD EPYC).", "random changes to structures, with no calculation: 9 s on 4 vCPUs (Intel Xeon).", "relaxations with a learned potential, and not DFT, 2 runs (105 atoms): 3 to 28 s each on one shared H100.", "r²SCAN+rVV10 relaxations of a coverage's candidates in our DFT code, with other functionals' single points (105 atoms): 5,909 s on 16 vCPUs (Intel Xeon).", "r²SCAN+rVV10 relaxations of the surfaces that products leave behind, in our DFT code, with other functionals' single points (100 atoms): 1,539 s on 16 vCPUs (Intel Xeon).", "HSE06 single points in our DFT code, from r²SCAN+rVV10's states (105 atoms): 3,683 s on 32 vCPUs (AMD EPYC)."]}